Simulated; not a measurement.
{"material": "amorphous Si₀.₉Ba₀.₁O₁.₉ on GaN", "family": "amorphous insulators on GaN and silicon carbide", "design": {"channel": "GaN", "host": "Si", "guest": "Ba", "share": 0.1, "nitrogen": 0}, "what": "one cell of amorphous Si₀.₉Ba₀.₁O₁.₉", "formula": "Ba4O74Si35", "method": "Quenched from the melt with the learned potential PET-MAD, which also gave the vibrations, and relaxed with its cell in r²SCAN (our DFT code). The gap with vibrations is from one snapshot, so its difference from the gap at rest is noisy. A gap is at Γ. It passes over one filled level for every 20 anions, and up to as many empty ones that are spread over fewer than ten atoms. The optical permittivity is from r²SCAN in VASP.", "check_against_measurements": {"summary": "Barriers for holes were compared with 18 photoemission values from three groups, mostly of simple oxides on GaN. A change of insulator within one group's values was 0.63 eV off, against 1.03 eV for predicting no change, but among the metal oxides alone it was hardly better than predicting no change. Barriers for electrons failed the same check (1.6 eV off, no better than no change), and oxynitrides, the interface's own dipole and the other properties are unchecked.", "properties": {"barrier for holes": {"bar": "missed, with an error in a change of 0.63 eV, where 0.5 was allowed and predicting no change gives 1.03", "least_change_taken_as_resolved": "0.65 eV"}}, "failed": {"barrier for electrons": "an error in a change of 1.63 eV, against a bar of 0.50 and 1.60 for predicting no change"}}, "known_limit": "Against 12 measured cases on GaN and SiC, ten of this method's conduction edges were within about 0.8 eV, as often high as low. MgO's was about 3 eV too low, and that of an oxide of Al and Ti 1.5 eV too high. So a change in the barrier for electrons between insulators was no better than predicting none.", "caveats": ["By our own rule, a cell is partly crystallised if its cations' strongest Bragg peak is over half a perfect crystal's. Glassy ones have 0.15 to 0.4 of it, and some lie between.", "The hybrid's gaps of these glasses can miss those of real films by about 2 eV either way. Silica's is 9.9 eV against a measured 8.9 (Afanas'ev and Stesmans, 2000), and MgO's barriers on GaN are 2.3 eV for holes and 0.1 for electrons, against a measured 1.2 and 2.8 (Supardan and colleagues, 2019)."], "quench_ps": 13.8, "partly_crystallised": false, "density_g_cm3": 2.663, "optical_permittivity_zz": 2.274, "gap_ev": {"r2scan": 5.237, "hse06": 6.311, "dielectric_dependent_pbe0": 8.939, "dielectric_dependent_pbe0_with_vibrations": 8.646}, "cations": {"Ba": {"anions_around": 5.75, "median_bond_angstrom": 2.788}, "Si": {"anions_around": 4.057, "median_bond_angstrom": 1.623}}, "largest_force_left_ev_angstrom": 0.044, "structure_from_learned_potential": {"lattice_angstrom": [[11.953, 0.0, 0.0], [0.0, 11.953, 0.0], [0.0, 0.0, 11.953]], "sites_fractional": [["O", 0.8821, 0.6132, 0.6438], ["Ba", 0.1947, 0.6469, 0.5121], ["Si", 0.8132, 0.9929, 0.0636], ["O", 0.7313, 0.5821, 0.4949], ["O", 0.6449, 0.2926, 0.0325], ["O", 0.118, 0.7659, 0.6775], ["Si", 0.9591, 0.9371, 0.2449], ["Si", 0.6291, 0.1564, 0.0034], ["O", 0.2495, 0.9901, 0.3118], ["Si", 0.4388, 0.8437, 0.9299], ["O", 0.7227, 0.9527, 0.4781], ["O", 0.3087, 0.8328, 0.8939], ["Si", 0.2525, 0.1995, 0.5711], ["Si", 0.1206, 0.5061, 0.1305], ["Si", 0.7764, 0.8439, 0.4166], ["O", 0.1375, 0.4478, 0.0078], ["O", 0.0016, 0.8282, 0.1775], ["O", 0.6274, 0.5547, 0.3119], ["O", 0.5155, 0.0904, 0.7019], ["O", 0.4428, 0.4739, 0.6307], ["O", 0.2441, 0.5104, 0.1851], ["O", 0.3661, 0.3238, 0.7745], ["Si", 0.1139, 0.7553, 0.1754], ["O", 0.4901, 0.9563, 0.8751], ["O", 0.5777, 0.6561, 0.6923], ["O", 0.6673, 0.0769, 0.2998], ["O", 0.3686, 0.7934, 0.266], ["O", 0.9442, 0.5615, 0.4389], ["Si", 0.344, 0.418, 0.2007], ["Si", 0.2696, 0.8556, 0.3391], ["O", 0.9573, 0.2334, 0.2786], ["O", 0.6029, 0.1393, 0.4973], ["O", 0.3465, 0.1044, 0.8255], ["Si", 0.7657, 0.1069, 0.7876], ["Si", 0.8184, 0.8598, 0.8389], ["O", 0.7099, 0.7776, 0.8298], ["O", 0.2066, 0.8003, 0.0888], ["Si", 0.4735, 0.6123, 0.617], ["Si", 0.6223, 0.002, 0.1977], ["O", 0.3828, 0.245, 0.5764], ["Ba", 0.2975, 0.8904, 0.6685], ["Si", 0.4866, 0.0868, 0.8377], ["O", 0.1651, 0.7689, 0.3017], ["O", 0.1881, 0.2044, 0.3158], ["O", 0.101, 0.7815, 0.9011], ["O", 0.8435, 0.9062, 0.9648], ["O", 0.9272, 0.3349, 0.4697], ["Si", 0.0054, 0.4437, 0.4738], ["O", 0.6528, 0.1038, 0.8678], ["O", 0.0502, 0.0018, 0.3188], ["Si", 0.1016, 0.3232, 0.968], ["Si", 0.5992, 0.1694, 0.6289], ["O", 0.5433, 0.6888, 0.1629], ["O", 0.6669, 0.494, 0.1055], ["O", 0.0159, 0.3329, 0.8667], ["Si", 0.8825, 0.3376, 0.8466], ["Si", 0.9366, 0.2109, 0.4114], ["O", 0.0449, 0.4716, 0.6034], ["Si", 0.6326, 0.6348, 0.4204], ["Si", 0.5771, 0.5585, 0.1886], ["O", 0.0434, 0.1448, 0.4586], ["Si", 0.8538, 0.6324, 0.5154], ["O", 0.7623, 0.1152, 0.0336], ["O", 0.9217, 0.7934, 0.7868], ["O", 0.3201, 0.3784, 0.331], ["O", 0.6255, 0.5606, 0.8834], ["O", 0.5642, 0.0865, 0.1073], ["O", 0.831, 0.3451, 0.1502], ["O", 0.0369, 0.2575, 0.0699], ["O", 0.3612, 0.678, 0.6384], ["O", 0.5665, 0.2982, 0.663], ["Si", 0.6127, 0.6777, 0.8245], ["Si", 0.705, 0.079, 0.4291], ["O", 0.5383, 0.9095, 0.2468], ["O", 0.2825, 0.8355, 0.469], ["O", 0.1999, 0.3069, 0.5114], ["O", 0.8784, 0.4214, 0.7408], ["O", 0.4619, 0.4866, 0.1823], ["Si", 0.475, 0.8059, 0.1859], ["O", 0.8462, 0.2078, 0.8299], ["Si", 0.1497, 0.0808, 0.3813], ["Ba", 0.302, 0.1052, 0.1038], ["O", 0.7157, 0.9292, 0.1336], ["Si", 0.9612, 0.3134, 0.1717], ["O", 0.6724, 0.7607, 0.3831], ["Si", 0.7407, 0.3862, 0.0597], ["O", 0.178, 0.9894, 0.9793], ["O", 0.1111, 0.4312, 0.3868], ["O", 0.7267, 0.1499, 0.6665], ["O", 0.8128, 0.3994, 0.9455], ["Si", 0.0453, 0.7364, 0.7856], ["O", 0.0751, 0.6314, 0.1375], ["O", 0.8532, 0.895, 0.3189], ["Si", 0.1916, 0.8596, 0.9654], ["O", 0.8593, 0.7651, 0.4904], ["O", 0.0265, 0.4303, 0.1922], ["O", 0.2021, 0.1938, 0.6973], ["O", 0.5153, 0.6271, 0.486], ["Si", 0.2037, 0.3272, 0.3785], ["O", 0.2348, 0.085, 0.5013], ["O", 0.5023, 0.7376, 0.8823], ["Ba", 0.4796, 0.4239, 0.9458], ["O", 0.4974, 0.1803, 0.9399], ["O", 0.2097, 0.255, 0.9179], ["Si", 0.2785, 0.2188, 0.8065], ["O", 0.9161, 0.0196, 0.1467], ["O", 0.0296, 0.5961, 0.7936], ["O", 0.3425, 0.3207, 0.1119], ["Si", 0.4383, 0.3421, 0.6554], ["O", 0.8087, 0.9806, 0.772], ["O", 0.8198, 0.1492, 0.4345], ["Si", 0.9614, 0.5221, 0.7031], ["O", 0.4429, 0.8563, 0.0642]]}, "structure_after_r2scan": {"lattice_angstrom": [[12.299, -0.307, 0.631], [-0.307, 11.306, -0.289], [0.631, -0.289, 12.228]], "sites_fractional": [["O", 0.8601, 0.609, 0.6285], ["Ba", 0.2372, 0.6185, 0.5457], ["Si", 0.8116, 0.996, 0.0671], ["O", 0.7371, 0.5741, 0.4648], ["O", 0.6536, 0.2955, 0.0304], ["O", 0.1427, 0.7515, 0.698], ["Si", 0.9616, 0.9497, 0.2313], ["Si", 0.639, 0.1487, 0.0103], ["O", 0.2417, 0.9874, 0.3248], ["Si", 0.4361, 0.8169, 0.9414], ["O", 0.705, 0.9523, 0.4768], ["O", 0.316, 0.7586, 0.9227], ["Si", 0.2518, 0.2116, 0.568], ["Si", 0.1273, 0.4958, 0.1362], ["Si", 0.7813, 0.8547, 0.4105], ["O", 0.1352, 0.4458, 0.0094], ["O", 0.9865, 0.8145, 0.1935], ["O", 0.6041, 0.5473, 0.3083], ["O", 0.5235, 0.0774, 0.7243], ["O", 0.4484, 0.4849, 0.6223], ["O", 0.2483, 0.5007, 0.1762], ["O", 0.3517, 0.3443, 0.7739], ["Si", 0.1045, 0.7597, 0.1875], ["O", 0.4519, 0.9415, 0.8794], ["O", 0.5946, 0.6562, 0.694], ["O", 0.6536, 0.0898, 0.3155], ["O", 0.3531, 0.7838, 0.2677], ["O", 0.9509, 0.5762, 0.4264], ["Si", 0.3454, 0.4102, 0.19], ["Si", 0.2559, 0.8474, 0.35], ["O", 0.9314, 0.2177, 0.266], ["O", 0.6007, 0.1449, 0.524], ["O", 0.3475, 0.1239, 0.8336], ["Si", 0.7705, 0.1039, 0.7908], ["Si", 0.8319, 0.8633, 0.8317], ["O", 0.7356, 0.7636, 0.8168], ["O", 0.187, 0.8279, 0.096], ["Si", 0.4931, 0.6303, 0.6227], ["Si", 0.6182, 0.01, 0.2102], ["O", 0.383, 0.2488, 0.5755], ["Ba", 0.2942, 0.9088, 0.6806], ["Si", 0.4693, 0.0788, 0.852], ["O", 0.1482, 0.7724, 0.3075], ["O", 0.1859, 0.2168, 0.3196], ["O", 0.1005, 0.738, 0.9157], ["O", 0.8282, 0.9114, 0.9584], ["O", 0.9382, 0.341, 0.4506], ["Si", 0.0106, 0.4609, 0.459], ["O", 0.6725, 0.0806, 0.8869], ["O", 0.0699, 0.0237, 0.265], ["Si", 0.0842, 0.3243, 0.958], ["Si", 0.6015, 0.1722, 0.6537], ["O", 0.5421, 0.694, 0.1682], ["O", 0.6759, 0.5093, 0.1028], ["O", 0.0199, 0.3496, 0.8554], ["Si", 0.8898, 0.3439, 0.8428], ["Si", 0.9269, 0.2063, 0.3992], ["O", 0.034, 0.4883, 0.5878], ["Si", 0.6427, 0.6341, 0.4067], ["Si", 0.5743, 0.5599, 0.1852], ["O", 0.0209, 0.1283, 0.4392], ["Si", 0.8492, 0.6367, 0.5022], ["O", 0.7676, 0.1244, 0.0489], ["O", 0.9511, 0.8159, 0.7958], ["O", 0.33, 0.392, 0.324], ["O", 0.642, 0.5418, 0.8642], ["O", 0.5708, 0.087, 0.1186], ["O", 0.8275, 0.362, 0.1521], ["O", 0.0065, 0.2546, 0.0527], ["O", 0.3897, 0.706, 0.6555], ["O", 0.5522, 0.3031, 0.6855], ["Si", 0.6311, 0.6679, 0.8198], ["Si", 0.6928, 0.0857, 0.437], ["O", 0.5244, 0.9155, 0.255], ["O", 0.2671, 0.8251, 0.4748], ["O", 0.2153, 0.3306, 0.5149], ["O", 0.8731, 0.409, 0.732], ["O", 0.4653, 0.4787, 0.1615], ["Si", 0.4647, 0.8069, 0.1906], ["O", 0.8561, 0.2048, 0.8326], ["Si", 0.1425, 0.0853, 0.373], ["Ba", 0.2516, 0.0866, 0.0952], ["O", 0.718, 0.9335, 0.1526], ["Si", 0.9451, 0.3097, 0.1689], ["O", 0.6975, 0.7571, 0.3566], ["Si", 0.7484, 0.3951, 0.0606], ["O", 0.207, 0.9537, 0.9204], ["O", 0.1292, 0.4503, 0.3881], ["O", 0.7226, 0.1631, 0.6886], ["O", 0.8278, 0.4124, 0.9485], ["Si", 0.051, 0.7288, 0.7969], ["O", 0.0845, 0.6255, 0.1454], ["O", 0.8633, 0.9349, 0.3296], ["Si", 0.1988, 0.8226, 0.9597], ["O", 0.8505, 0.7784, 0.4865], ["O", 0.0331, 0.4138, 0.2038], ["O", 0.2085, 0.1892, 0.6968], ["O", 0.5374, 0.6512, 0.494], ["Si", 0.2142, 0.3426, 0.3827], ["O", 0.209, 0.101, 0.4962], ["O", 0.529, 0.7301, 0.8962], ["Ba", 0.496, 0.4065, 0.9399], ["O", 0.509, 0.1671, 0.9491], ["O", 0.1869, 0.2448, 0.9124], ["Si", 0.2715, 0.2261, 0.8049], ["O", 0.9232, 0.0106, 0.1261], ["O", 0.9961, 0.5939, 0.7846], ["O", 0.3379, 0.2989, 0.1086], ["Si", 0.4359, 0.35, 0.6575], ["O", 0.8211, 0.9776, 0.7567], ["O", 0.8064, 0.1603, 0.4441], ["Si", 0.9388, 0.5264, 0.6866], ["O", 0.4398, 0.8504, 0.0717]]}, "run_times": ["r²SCAN and HSE06 on the channel's crystal in our DFT code (4 atoms): 11 s on 16 vCPUs (Intel Xeon).", "melt, quench and vibrations of the glass with PET-MAD, 6 runs (113 atoms): 2,093 to 2,197 s each on 4 vCPUs (AMD EPYC).", "r²SCAN relaxation of the glass in our DFT code, 6 runs (113 atoms): 228 to 357 s each on 16 vCPUs (AMD EPYC, Intel Xeon).", "levels of the glass in our DFT code, once with HSE06 and twice with dielectric-dependent PBE0, 6 runs (113 atoms): 229 to 503 s each on 16 vCPUs (AMD EPYC, Intel Xeon).", "melt and quench of the insulator on the channel with PET-MAD, 10 runs (296 atoms): 803 to 2,143 s each on 16 vCPUs (AMD EPYC, Intel Xeon).", "r²SCAN relaxation of the stack in our DFT code, 10 runs (386 atoms): 440 to 1,525 s each on 16 vCPUs (AMD EPYC, Intel Xeon)."]}